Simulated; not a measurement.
{"material": "amorphous SiO₂/largely crystalline HfO₂ with an oxide layer of 50% P and 50% W", "family": "dipole layers between amorphous silica and largely crystalline hafnia", "design": {"dopant": "W", "codopant": "P", "share": 50}, "added_cations_1e14_per_cm2": {"P": 3.63, "W": 3.63}, "method": "Learned potentials made this structure. NEP89 quenched the two films, and PET-MAD relaxed them, and then, with every mass set to 25 u, melted the middle of the stack at 5000 K, held it at 3200 K for 4.5 ps, cooled it to 1400 K in 9 ps and then to 100 K, and relaxed it. r²SCAN at 500 eV (PAW, Γ point, dipole correction) then relaxed it for up to 12 steps, towards 0.12 eV/Å. Atoms tagged 0 stayed where the potentials put them, and those tagged 2 moved as one body. The undoped stacks' and crystalline oxides' values were calculated beforehand in the DFT code, with the same PAW files. A threshold shift is the vacuum step of a blank, which is the same stack with a layer of HfO₂, less this stack's. In trials with P alone, no chain of bonds joined the silica to the hafnia in 3 of 16 cells. The shift of such a cell is that of two separate faces with the oxide between them, and not of a bonded gate stack.", "check_against_measurements": "This method missed its check: for six elements, differences between mean shifts were 0.32 V off, where 0.25 was allowed and predicting no change gives 0.44. That supports a large change's direction, and not its size. The other quantities are unchecked. No measured shift was compared for P. No measured shift was compared for W.", "limits": "There is no silicon channel, gate metal or fixed charge, and the layer was put at the interface by hand. The potentials have no explicit long-range electrostatics. PET-MAD's energies favour large dipoles more than r²SCAN's do, so it probably exaggerates differences between layers. The slab's free faces can set its gap. The melt's height is fixed by an assumed volume for each oxide, which the added thickness mostly repeats.", "note": "This is one small glass. Its step scatters from glass to glass by 0.6 to 1.2 V, depending on the layer, so only the mean of many is a prediction. A state's shares are as the DFT code divides it among the atoms, and another division would give other shares.", "zero_of_the_shifts": "The blank only adds HfO₂ to HfO₂, which should shift nothing, yet its vacuum step lies 0.26 ± 0.05 V from that of the stack with no layer, for an unknown cause. So the zero of these shifts is unsure by about that much, and those from the blank were mostly more negative than the measured ones.", "threshold_shift_of_all_cells_V": {"mean": -0.335, "standard_error": 0.097, "cells": 124, "mean_from_the_stack_with_no_layer": -0.058}, "r2SCAN": {"vacuum_step_hafnia_less_silica_eV": -0.926, "slab_gap_eV": 2.433, "highest_filled_state_shares": {"Si": 0.0, "O": 0.95, "Hf": 0.05, "W": 0.0, "P": 0.0}, "lowest_empty_state_shares": {"Si": 0.0, "O": 0.42, "Hf": 0.01, "W": 0.54, "P": 0.02}, "threshold_shift_V": -0.926, "largest_force_left_eV_per_angstrom": 0.076, "dopants": {"P": {"effective_coordination_number": 3.83, "oxygen_bond_angstrom": 1.541, "share_of_its_oxygens_on_Si": 0.25, "share_of_its_oxygens_on_Hf": 0.44}, "W": {"effective_coordination_number": 4.05, "oxygen_bond_angstrom": 1.79, "share_of_its_oxygens_on_Si": 0.24, "share_of_its_oxygens_on_Hf": 0.47}}, "Si_O_Si_bridges": 44, "oxygens_on_one_Si": 9, "O_O_bonds": 0}, "structure_from_the_learned_potentials": {"cell_angstrom": [10.5, 10.5, 31.0], "elements": "Si Si Si O O O O O Si O O O O O O O O O Si O Si O O O Si O O O O O Si O Si O O Si Si O Si Si Si O O O Si O O O Si O O Si O Si Si O O O O O O O O Si O O O Si Si O Si Si Hf O O Hf Hf O Hf O O O O O O Hf O Hf O Hf Hf O O Hf Hf O O O O Hf O O Hf O O O O Hf Hf Hf O Hf O O O O O Hf O O O O O Hf O Hf Hf O Hf O O O Hf O Hf O O O O O Hf O O O W O O O O P P W O P O O O W O O O O O O P O O O O O O W O O", "tags": "101000110010010110110100101010110101100011110110011011010001100101011000122122212221121222221212122211121121112211112121112121221111222221211121111111111111111111111111111111", "positions_angstrom": [[5.101, 9.392, 10.962], [5.356, 6.507, 6.085], [5.51, 1.583, 9.41], [4.18, 5.397, 5.924], [1.628, 4.806, 5.853], [1.114, 8.47, 8.019], [4.843, 2.443, 10.58], [3.334, 3.116, 12.565], [8.049, 5.33, 6.297], [6.78, 2.412, 8.75], [9.847, 7.886, 18.053], [6.089, 2.103, 6.233], [2.906, 4.525, 8.149], [1.609, 0.522, 15.443], [0.042, 10.028, 6.221], [8.374, 3.508, 11.808], [6.149, 6.245, 14.774], [6.75, 5.894, 5.492], [2.868, 5.582, 9.371], [6.136, 9.403, 12.197], [1.043, 8.726, 6.427], [5.369, 8.086, 10.043], [2.514, 9.02, 5.868], [9.442, 9.755, 8.553], [0.633, 1.953, 9.751], [4.476, 9.098, 7.772], [3.491, 9.42, 11.408], [7.927, 3.803, 6.806], [2.007, 3.103, 18.383], [8.487, 1.21, 7.002], [9.452, 4.329, 10.885], [2.201, 2.252, 10.202], [0.017, 8.71, 9.177], [1.865, 5.174, 12.909], [3.513, 2.834, 6.212], [3.436, 3.123, 10.93], [10.244, 0.405, 12.396], [0.571, 7.324, 5.767], [4.574, 1.642, 6.585], [4.758, 7.742, 8.605], [6.211, 7.857, 15.405], [10.354, 1.048, 10.906], [5.688, 0.133, 10.085], [5.803, 8.732, 16.766], [0.358, 5.767, 6.206], [10.433, 3.378, 10.035], [0.993, 9.247, 10.33], [5.62, 6.753, 7.668], [9.351, 6.058, 8.732], [10.176, 5.435, 11.817], [8.635, 5.041, 9.721], [4.083, 9.208, 6.191], [3.63, 4.67, 10.481], [1.172, 6.068, 11.782], [9.804, 0.37, 7.425], [9.692, 7.396, 9.58], [4.896, 7.964, 5.466], [0.142, 5.61, 7.827], [4.504, 1.344, 8.189], [8.822, 10.081, 12.612], [1.519, 5.915, 10.202], [0.369, 1.413, 8.129], [4.37, 0.25, 5.767], [2.852, 4.206, 13.679], [9.456, 5.36, 5.47], [1.548, 7.58, 12.209], [3.315, 7.041, 8.772], [1.898, 9.064, 11.658], [7.295, 9.862, 13.194], [8.207, 6.273, 7.618], [3.06, 4.377, 6.525], [7.349, 2.369, 7.214], [8.496, 1.719, 17.963], [9.914, 5.16, 25.478], [6.417, 7.967, 25.533], [8.15, 5.014, 21.46], [1.167, 9.118, 25.102], [9.916, 10.41, 25.479], [8.164, 3.868, 25.107], [4.53, 0.77, 19.649], [1.166, 7.648, 23.712], [1.164, 5.124, 23.52], [2.914, 5.161, 25.473], [0.05, 5.328, 19.318], [6.309, 1.126, 21.81], [2.916, 1.285, 24.003], [8.714, 10.249, 16.961], [8.167, 9.117, 25.106], [6.412, 2.718, 25.534], [6.414, 1.281, 24.008], [1.165, 3.868, 25.101], [8.163, 2.397, 23.72], [1.591, 0.29, 19.766], [2.916, 6.534, 24.003], [8.063, 10.327, 21.368], [4.674, 10.374, 23.521], [6.423, 6.27, 21.944], [2.916, 7.971, 25.529], [4.671, 5.125, 23.522], [4.666, 3.868, 25.104], [3.122, 8.919, 21.527], [7.482, 3.188, 18.662], [2.727, 1.936, 19.94], [8.166, 7.647, 23.717], [1.269, 7.936, 20.31], [8.145, 3.923, 14.215], [8.164, 5.121, 23.523], [6.1, 2.37, 19.892], [6.433, 7.464, 20.29], [1.277, 9.772, 21.352], [4.668, 7.649, 23.715], [9.913, 1.282, 24.006], [3.906, 5.142, 14.532], [9.632, 9.09, 21.017], [3.006, 8.599, 18.161], [8.042, 6.31, 19.877], [8.164, 10.372, 23.524], [3.204, 7.479, 19.902], [6.415, 5.158, 25.48], [3.148, 6.24, 21.716], [6.562, 9.022, 21.614], [10.252, 1.566, 13.601], [1.164, 10.374, 23.519], [9.973, 7.195, 20.11], [9.918, 7.97, 25.529], [4.662, 4.982, 21.428], [4.669, 9.118, 25.104], [1.163, 2.397, 23.712], [4.502, 9.704, 17.943], [7.48, 8.734, 19.011], [9.717, 6.337, 21.884], [2.654, 5.93, 18.61], [6.417, 6.532, 24.007], [4.666, 2.399, 23.714], [9.914, 6.533, 24.005], [6.416, 10.408, 25.482], [2.917, 10.411, 25.472], [9.294, 3.419, 21.285], [2.913, 2.72, 25.527], [6.517, 3.851, 21.175], [4.687, 10.19, 21.433], [2.997, 0.963, 21.862], [9.916, 2.72, 25.531], [1.184, 2.844, 20.97], [8.344, 8.585, 17.454], [5.306, 2.563, 15.617], [2.029, 3.268, 14.767], [4.922, 8.778, 19.759], [7.884, 2.168, 15.926], [4.755, 6.427, 14.006], [5.058, 1.922, 17.088], [0.77, 1.946, 15.131], [7.096, 8.924, 14.462], [10.263, 2.378, 20.775], [0.864, 5.082, 16.58], [10.276, 2.205, 16.565], [3.886, 0.95, 16.931], [6.858, 2.503, 14.571], [6.914, 0.945, 13.67], [10.004, 2.043, 19.313], [6.191, 3.582, 13.05], [7.501, 5.811, 12.438], [4.956, 6.21, 19.811], [7.685, 0.849, 19.696], [7.523, 4.415, 12.813], [9.97, 1.107, 21.699], [7.737, 7.391, 16.252], [4.856, 3.005, 18.111], [6.26, 1.043, 17.498], [1.127, 10.09, 12.68], [4.141, 3.251, 20.627], [1.362, 4.794, 18.191], [4.534, 7.804, 14.764], [4.632, 6.495, 12.549]]}, "structure_after_r2SCAN": {"cell_angstrom": [10.5, 10.5, 31.0], "elements": "Si Si Si O O O O O Si O O O O O O O O O Si O Si O O O Si O O O O O Si O Si O O Si Si O Si Si Si O O O Si O O O Si O O Si O Si Si O O O O O O O O Si O O O Si Si O Si Si Hf O O Hf Hf O Hf O O O O O O Hf O Hf O Hf Hf O O Hf Hf O O O O Hf O O Hf O O O O Hf Hf Hf O Hf O O O O O Hf O O O O O Hf O Hf Hf O Hf O O O Hf O Hf O O O O O Hf O O O W O O O O P P W O P O O O W O O O O O O P O O O O O O W O O", "tags": "101000110010010110110100101010110101100011110110011011010001100101011000122122212221121222221212122211121121112211112121112121221111222221211121111111111111111111111111111111", "positions_angstrom": [[5.171, 9.36, 10.946], [5.356, 6.507, 6.085], [5.532, 1.554, 9.4], [4.18, 5.397, 5.924], [1.628, 4.806, 5.853], [1.114, 8.47, 8.019], [4.888, 2.401, 10.584], [3.398, 3.115, 12.521], [8.049, 5.33, 6.297], [6.78, 2.412, 8.75], [10.206, 7.523, 18.009], [6.089, 2.103, 6.233], [2.906, 4.525, 8.149], [1.832, 0.368, 15.338], [0.042, 10.028, 6.221], [8.498, 3.387, 11.802], [6.336, 5.987, 14.801], [6.75, 5.894, 5.492], [2.905, 5.57, 9.376], [6.224, 9.358, 12.166], [1.043, 8.726, 6.427], [5.414, 8.052, 10.027], [2.514, 9.02, 5.868], [9.442, 9.755, 8.553], [0.685, 1.957, 9.735], [4.476, 9.098, 7.772], [3.558, 9.379, 11.377], [7.927, 3.803, 6.806], [2.344, 2.738, 18.35], [8.487, 1.21, 7.002], [9.508, 4.304, 10.889], [2.255, 2.273, 10.166], [0.017, 8.71, 9.177], [1.947, 5.164, 12.978], [3.513, 2.834, 6.212], [3.499, 3.124, 10.896], [10.337, 0.343, 12.365], [0.571, 7.324, 5.767], [4.574, 1.642, 6.585], [4.758, 7.742, 8.605], [6.548, 7.597, 15.369], [10.447, 1.042, 10.902], [5.738, 0.097, 10.053], [6.228, 8.41, 16.785], [0.358, 5.767, 6.206], [10.479, 3.376, 10.001], [1.014, 9.205, 10.334], [5.62, 6.753, 7.668], [9.351, 6.058, 8.732], [10.249, 5.379, 11.847], [8.672, 5.041, 9.749], [4.083, 9.208, 6.191], [3.729, 4.667, 10.444], [1.24, 6.019, 11.823], [9.804, 0.37, 7.425], [9.696, 7.395, 9.575], [4.896, 7.964, 5.466], [0.142, 5.61, 7.827], [4.504, 1.344, 8.189], [8.946, 9.964, 12.523], [1.572, 5.859, 10.238], [0.369, 1.413, 8.129], [4.37, 0.25, 5.767], [2.948, 4.154, 13.684], [9.456, 5.36, 5.47], [1.629, 7.542, 12.202], [3.315, 7.041, 8.772], [1.968, 9.016, 11.631], [7.441, 9.702, 13.144], [8.207, 6.273, 7.618], [3.06, 4.377, 6.525], [7.349, 2.369, 7.214], [8.83, 1.38, 17.958], [10.328, 4.772, 25.472], [6.831, 7.578, 25.528], [8.564, 4.641, 21.46], [1.581, 8.73, 25.097], [10.33, 10.021, 25.474], [8.578, 3.479, 25.102], [4.935, 0.379, 19.664], [1.58, 7.26, 23.706], [1.578, 4.735, 23.514], [3.328, 4.772, 25.468], [0.44, 4.973, 19.318], [6.713, 0.745, 21.811], [3.33, 0.896, 23.998], [9.078, 9.924, 16.96], [8.581, 8.728, 25.101], [6.826, 2.329, 25.529], [6.828, 0.892, 24.003], [1.579, 3.48, 25.096], [8.577, 2.008, 23.715], [2.019, -0.086, 19.744], [3.33, 6.146, 23.998], [8.464, 9.96, 21.358], [5.088, 9.985, 23.516], [6.838, 5.899, 21.937], [3.33, 7.582, 25.524], [5.085, 4.736, 23.516], [5.08, 3.479, 25.099], [3.521, 8.526, 21.532], [7.813, 2.825, 18.679], [3.135, 1.579, 19.892], [8.58, 7.259, 23.712], [1.67, 7.577, 20.289], [8.297, 3.74, 14.237], [8.578, 4.732, 23.518], [6.48, 1.992, 19.945], [6.839, 7.079, 20.281], [1.697, 9.414, 21.342], [5.082, 7.26, 23.71], [10.327, 0.893, 24.001], [4.021, 5.018, 14.589], [10.023, 8.723, 21.003], [3.424, 8.192, 18.146], [8.451, 5.935, 19.874], [8.578, 9.983, 23.519], [3.604, 7.091, 19.907], [6.829, 4.77, 25.475], [3.55, 5.85, 21.711], [6.982, 8.646, 21.596], [10.339, 1.45, 13.619], [1.578, 9.985, 23.514], [10.368, 6.849, 20.1], [10.332, 7.581, 25.524], [5.07, 4.604, 21.437], [5.083, 8.73, 25.099], [1.577, 2.008, 23.707], [4.886, 9.334, 17.968], [7.852, 8.339, 18.962], [10.127, 5.968, 21.863], [3.084, 5.523, 18.633], [6.831, 6.143, 24.002], [5.08, 2.01, 23.709], [10.328, 6.144, 24.0], [6.83, 10.02, 25.477], [3.331, 10.022, 25.467], [9.693, 3.037, 21.258], [3.327, 2.332, 25.522], [6.921, 3.478, 21.194], [5.08, 9.795, 21.442], [3.389, 0.566, 21.843], [10.33, 2.331, 25.526], [1.581, 2.453, 20.932], [8.716, 8.24, 17.4], [5.524, 2.298, 15.699], [2.156, 3.132, 14.712], [5.317, 8.395, 19.77], [8.124, 1.934, 15.938], [4.932, 6.26, 14.068], [5.347, 1.56, 17.137], [0.953, 1.782, 15.095], [7.321, 8.667, 14.342], [10.657, 1.993, 20.744], [1.258, 4.8, 16.586], [10.51, 2.009, 16.567], [4.185, 0.58, 16.984], [7.056, 2.298, 14.63], [7.09, 0.744, 13.726], [10.37, 1.647, 19.291], [6.333, 3.358, 13.099], [7.577, 5.625, 12.481], [5.367, 5.825, 19.818], [8.044, 0.465, 19.674], [7.632, 4.227, 12.85], [10.375, 0.729, 21.678], [8.134, 7.131, 16.093], [5.142, 2.602, 18.203], [6.581, 0.704, 17.458], [1.231, 10.057, 12.65], [4.526, 2.855, 20.685], [1.748, 4.453, 18.19], [4.814, 7.639, 14.822], [4.779, 6.329, 12.613]]}, "run_times": ["melt and quench of 2 cells with the learned potential PET-MAD, 64 runs (174 atoms): 2,220 to 6,675 s each on 4 vCPUs (AMD EPYC, Intel Xeon).", "r²SCAN relaxation, 128 runs (174 atoms): 137 to 687 s each on 16 vCPUs (AMD EPYC, Intel Xeon).", "HSE06 single point, 4 runs (174 atoms): 412 to 804 s each on 16 vCPUs (AMD EPYC, Intel Xeon)."]}